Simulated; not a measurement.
{"formula": "Ta3GaC", "space_group": "Cmcm", "property": "orbital make-up of the electronic states", "method": {"name": "r²SCAN, with Löwdin's projections of the states", "program": "our DFT code", "known_error": "In our tests on 61 crystals, our DFT code and VASP agreed within 0.05 eV on a centre and 1 point on a share nine times in ten, but another choice of orbitals often changes a share by 10 to 60% of itself, and typically moves a centre by 0.1 eV, or by 0.3 for an early metal's d and 0.7 for a metal's p."}, "notes": ["Our DFT code projects the states on free atoms' orbitals, made orthogonal by Löwdin's method, and our own script averages over energy, so counts and shares are approximate.", "A shell's centre is the mean energy of the middle 80% of its filled states, over all its element's atoms, and its marks are the means around their 10% and 90% points. Its count includes its share of the bonds, so a formally empty shell has one too.", "Energies are from the Fermi level, and states are counted down to −17 eV. A shell may have gaps between its marks, so its centre is a mean and needn't be a level. Weight in a distant band can pull a mark far out, and the centre too.", "Densities of states are of both spins, and are converged to about 5%, except beside narrow peaks and in dips. Those at the Fermi level are averaged over about 0.1 eV, so beside a steep edge they take in its tail.", "The rest of the states lies in shells that aren't named, such as most elements' outer s, or in no orbital, as between the atoms. Most metals' empty p shells aren't projected on, so their neighbours' counts and shares take in part of that weight.", "These states are calculated without spin–orbit coupling, which would split Ta 5d."], "values": {"filled_shells": {"Ta 5d": {"electrons_per_atom": 3.9, "centre_eV": -2.99, "lower_mark_eV": -7.4, "upper_mark_eV": -0.7}, "Ga 4s": {"electrons_per_atom": 1.1, "centre_eV": -7.64, "lower_mark_eV": -9.1, "upper_mark_eV": -4.0}, "Ga 4p": {"electrons_per_atom": 2.5, "centre_eV": -3.35, "lower_mark_eV": -6.8, "upper_mark_eV": -1.5}, "C 2p": {"electrons_per_atom": 3.3, "centre_eV": -4.86, "lower_mark_eV": -6.6, "upper_mark_eV": -2.9}}, "states_at_the_fermi_level_per_eV_per_atom": 0.38, "mean_states_per_eV_per_atom_in_ranges_from_the_fermi_level": {"−1.5 to 0 eV": 0.46, "−0.3 to 0 eV": 0.36, "0 to 0.3 eV": 0.34, "0 to 1.5 eV": 0.41}, "shares_at_the_fermi_level_percent": {"Ta 5d": 85, "Ga 4p": 6, "C 2p": 4, "Ga 4s": 1, "the rest": 5}, "states_at_the_fermi_level_per_eV_per_atom_of_its_element": {"Ta 5d": 0.54, "Ga 4s": 0.011, "Ga 4p": 0.11, "C 2p": 0.07}}, "structure": {"cell": {"a": 3.227, "b": 10.804, "c": 8.364}, "sites": [["Ta", "4c", 0, 0.0491, 0.25], ["Ta", "8f", 0, 0.3664, 0.0503], ["Ga", "4c", 0, 0.7427, 0.25], ["C", "4a", 0, 0, 0]], "relaxed_in": "r²SCAN", "starting_structure": "a calculated one from the Alexandria database"}, "ground_state": {"method": "r²SCAN", "program": "our DFT code", "energy_above_hull_meV_per_atom": 4, "magnetic_order": "none"}, "notes_on_the_results": {"notes": ["Within 1.5 eV of the Fermi level the density of states, per eV and atom and averaged over about 0.1 eV, is highest (0.66) at −1.35 eV. Within 1.5 eV of the Fermi level it is lowest (0.32) at +0.20 eV."]}, "run_times": {"this_property": ["Our DFT code, r²SCAN single point with density of states (10 atoms, 605 k-points, 3,528-point k-mesh for the density of states): 32 s on 16 vCPUs (AMD EPYC)."]}}